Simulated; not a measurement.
{"formula": "C10H12CdN10O12", "space_group": "P-1", "property": "band gap", "method": {"name": "HSE06, without phonons or spin–orbit coupling, but for the values that name the coupling", "program": "dft", "known_error": "In our tests on crystals of molecules or rare-gas atoms, HSE06's gap was 2 to 4.6 eV narrower than our G₀W₀'s and 3.8 narrower than one measured band gap, though 0.3 above one edge of absorption."}, "notes": ["The nitrate ion also absorbs light near 4.1 eV, by an excitation within the ion, which a band gap leaves out (in water at 303 nm: Holliman et al., 2017, Sci. Rep. 7, 11105).", "Coordinates of k are in the reciprocal axes of the conventional cell."], "structure": {"cell": {"a": 6.857, "b": 8.019, "c": 8.865, "alpha": 110.33, "beta": 100.64, "gamma": 104.48}, "sites": [["Cd", "1a", 0, 0, 0], ["C", "2i", 0.2271, 0.9386, 0.5467], ["C", "2i", 0.2312, 0.1869, 0.7624], ["C", "2i", 0.2838, 0.1345, 0.6105], ["C", "2i", 0.3407, 0.5113, 0.8114], ["C", "2i", 0.3719, 0.2764, 0.5558], ["O", "2i", 0.0648, 0.4746, 0.3564], ["O", "2i", 0.1616, 0.3202, 0.1439], ["O", "2i", 0.1939, 0.612, 0.2069], ["O", "2i", 0.2681, 0.9376, 0.1303], ["O", "2i", 0.3715, 0.6787, 0.8944], ["O", "2i", 0.4324, 0.2515, 0.4287], ["N", "2i", 0.1378, 0.4706, 0.2369], ["N", "2i", 0.1501, 0.037, 0.7923], ["N", "2i", 0.1503, 0.8876, 0.6575], ["N", "2i", 0.2622, 0.3708, 0.8604], ["N", "2i", 0.3873, 0.4552, 0.6602], ["H", "2i", 0.0849, 0.753, 0.6487], ["H", "2i", 0.2318, 0.8358, 0.431], ["H", "2i", 0.2266, 0.4057, 0.9718], ["H", "2i", 0.3344, 0.8542, 0.0678], ["H", "2i", 0.368, 0.0404, 0.2331], ["H", "2i", 0.45, 0.5642, 0.6277]], "relaxed_in": "r²SCAN+rVV10", "starting_structure": "a measured one from the Crystallography Open Database"}, "values": {"band_gap_eV": 4.58, "gap_type": "indirect", "valence_top_at": "zone-boundary point k = (0.5, −0.5, 0.5)", "conduction_bottom_at": "zone-boundary point k = (0, 0.5, 0)", "least_direct_gap_eV": 4.63, "least_direct_gap_at": "zone-boundary point k = (0, 0.5, 0)", "band_gap_with_spin_orbit_eV": 4.58}, "ground_state": {"method": "r²SCAN+rVV10", "program": "dft", "energy_above_hull_meV_per_atom": 288, "band_gap_eV": 3.68, "magnetic_order": "none"}, "notes_on_the_results": {"notes": ["Spin–orbit coupling doesn't change the gap in r²SCAN on this structure, and so is taken not to change HSE06's.", "The remaining notes are on the crystal's structure and ground state.", "Its volume ends 6% smaller than in the measured structure from which it began. The calculation leaves out thermal and zero-point expansion."]}, "run_times": {"this_property": ["HSE06 single point with band energies (45 atoms, 18 k-points, bands at 6 k-points): 38 s on 16 vCPUs (Intel Xeon).", "r²SCAN single point, 2 runs (45 atoms): 11 s (36 k-points) and 24 s (96 k-points) on 16 vCPUs (Intel Xeon).", "r²SCAN single point with band energies, 3 runs (45 atoms, 36 k-points): from 11 s (bands at 61 k-points) to 37 s (bands at 45 k-points) on 16 vCPUs, summing to 69 s.", "r²SCAN+SOC single point with band energies (45 atoms, 36 k-points, with a search for the band edges over many further k-points): 42 s on 16 vCPUs (Intel Xeon).", "Together these used 49 vCPU-minutes.", "Of these, the runs added for a study of the band edges with spin–orbit coupling (methods run: r²SCAN, r²SCAN+SOC) used 39 vCPU-minutes.", "A calculation may also rest on runs that weren't added for it."]}}